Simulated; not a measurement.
{"formula": "RbAgNb4P2S20", "space_group": "P1", "property": "electric field gradients and quadrupole couplings", "method": {"name": "r²SCAN+rVV10", "program": "dft", "known_error": "In our tests on 74 crystals, 83 quadrupole couplings of various elements lay typically 10% from the measured ones, and within 25% four times in five, though small ones can be far off."}, "notes": ["The gradients are for atoms at rest. Vzz is the tensor's principal value of largest size. A coupling is the size of eQVzz/h, for the isotope's tabulated quadrupole moment Q (Stone, IAEA, INDC(NDS)-0833, 2021). A site's number counts its element's sites in the structure's order.", "The remaining notes are on the crystal's structure and ground state.", "r²SCAN+rVV10 puts Cu's and Ag's filled d levels too high, so such a compound's gap is typically 0.6 to 1.1 eV too narrow, and can close."], "caution": "Some of these results are doubtful; see the notes after them.", "values": {"sites": {"Rb": {"Vzz_1e21_V_per_m2": -2.49, "asymmetry": 0.22, "isotope": "87Rb", "quadrupole_coupling_size_MHz": 8.05, "highest_NQR_line_MHz": 4.06}, "Ag": {"Vzz_1e21_V_per_m2": -16.8, "asymmetry": 0.45}, "Nb1": {"Vzz_1e21_V_per_m2": 5.44, "asymmetry": 0.78, "Vzz_axis": "at 62° to its shortest bond (to S)", "isotope": "93Nb", "quadrupole_coupling_size_MHz": 42.1, "highest_NQR_line_MHz": 6.65}, "Nb2": {"Vzz_1e21_V_per_m2": 4.75, "asymmetry": 0.94, "Vzz_axis": "at 61° to its shortest bond (to S)", "isotope": "93Nb", "quadrupole_coupling_size_MHz": 36.8, "highest_NQR_line_MHz": 5.66}, "Nb3": {"Vzz_1e21_V_per_m2": -4.62, "asymmetry": 0.85, "Vzz_axis": "at 40° to its shortest bond (to S)", "isotope": "93Nb", "quadrupole_coupling_size_MHz": 35.7, "highest_NQR_line_MHz": 5.6}, "Nb4": {"Vzz_1e21_V_per_m2": 4.4, "asymmetry": 0.98, "isotope": "93Nb", "quadrupole_coupling_size_MHz": 34.1, "highest_NQR_line_MHz": 5.21}, "P1": {"Vzz_1e21_V_per_m2": -1.99, "asymmetry": 0.97}, "P2": {"Vzz_1e21_V_per_m2": 1.76, "asymmetry": 0.97}, "S1": {"Vzz_1e21_V_per_m2": 16.0, "asymmetry": 0.47, "isotope": "33S", "quadrupole_coupling_size_MHz": 26.8, "highest_NQR_line_MHz": 13.9}, "S2": {"Vzz_1e21_V_per_m2": 19.8, "asymmetry": 0.19, "isotope": "33S", "quadrupole_coupling_size_MHz": 33.3, "highest_NQR_line_MHz": 16.8}, "S3": {"Vzz_1e21_V_per_m2": 19.2, "asymmetry": 0.2, "isotope": "33S", "quadrupole_coupling_size_MHz": 32.3, "highest_NQR_line_MHz": 16.3}, "S4": {"Vzz_1e21_V_per_m2": 13.5, "asymmetry": 0.07, "isotope": "33S", "quadrupole_coupling_size_MHz": 22.7, "highest_NQR_line_MHz": 11.4}, "S5": {"Vzz_1e21_V_per_m2": 22.1, "asymmetry": 0.28, "isotope": "33S", "quadrupole_coupling_size_MHz": 37.1, "highest_NQR_line_MHz": 18.8}, "S6": {"Vzz_1e21_V_per_m2": 20.7, "asymmetry": 0.07, "isotope": "33S", "quadrupole_coupling_size_MHz": 34.7, "highest_NQR_line_MHz": 17.4}, "S7": {"Vzz_1e21_V_per_m2": 19.3, "asymmetry": 0.13, "isotope": "33S", "quadrupole_coupling_size_MHz": 32.4, "highest_NQR_line_MHz": 16.2}, "S8": {"Vzz_1e21_V_per_m2": 20.3, "asymmetry": 0.32, "isotope": "33S", "quadrupole_coupling_size_MHz": 34.1, "highest_NQR_line_MHz": 17.3}, "S9": {"Vzz_1e21_V_per_m2": 15.8, "asymmetry": 0.85, "isotope": "33S", "quadrupole_coupling_size_MHz": 26.5, "highest_NQR_line_MHz": 14.7}, "S10": {"Vzz_1e21_V_per_m2": 16.2, "asymmetry": 0.74, "isotope": "33S", "quadrupole_coupling_size_MHz": 27.2, "highest_NQR_line_MHz": 14.8}, "S11": {"Vzz_1e21_V_per_m2": 16.5, "asymmetry": 0.73, "isotope": "33S", "quadrupole_coupling_size_MHz": 27.6, "highest_NQR_line_MHz": 15.0}, "S12": {"Vzz_1e21_V_per_m2": 15.7, "asymmetry": 0.79, "isotope": "33S", "quadrupole_coupling_size_MHz": 26.3, "highest_NQR_line_MHz": 14.5}, "S13": {"Vzz_1e21_V_per_m2": 19.3, "asymmetry": 0.34, "isotope": "33S", "quadrupole_coupling_size_MHz": 32.4, "highest_NQR_line_MHz": 16.5}, "S14": {"Vzz_1e21_V_per_m2": 19.2, "asymmetry": 0.14, "isotope": "33S", "quadrupole_coupling_size_MHz": 32.2, "highest_NQR_line_MHz": 16.1}, "S15": {"Vzz_1e21_V_per_m2": 20.5, "asymmetry": 0.09, "isotope": "33S", "quadrupole_coupling_size_MHz": 34.4, "highest_NQR_line_MHz": 17.2}, "S16": {"Vzz_1e21_V_per_m2": 21.9, "asymmetry": 0.27, "isotope": "33S", "quadrupole_coupling_size_MHz": 36.8, "highest_NQR_line_MHz": 18.6}, "S17": {"Vzz_1e21_V_per_m2": 13.9, "asymmetry": 0.07, "isotope": "33S", "quadrupole_coupling_size_MHz": 23.3, "highest_NQR_line_MHz": 11.6}, "S18": {"Vzz_1e21_V_per_m2": 19.9, "asymmetry": 0.16, "isotope": "33S", "quadrupole_coupling_size_MHz": 33.3, "highest_NQR_line_MHz": 16.7}, "S19": {"Vzz_1e21_V_per_m2": 19.8, "asymmetry": 0.16, "isotope": "33S", "quadrupole_coupling_size_MHz": 33.3, "highest_NQR_line_MHz": 16.7}, "S20": {"Vzz_1e21_V_per_m2": 16.2, "asymmetry": 0.45, "isotope": "33S", "quadrupole_coupling_size_MHz": 27.1, "highest_NQR_line_MHz": 14.0}}}, "structure": {"cell": {"a": 7.062, "b": 7.185, "c": 12.929, "alpha": 89.43, "beta": 76.33, "gamma": 89.38}, "sites": [["Rb", "1a", 0.0035, -0.0021, -0.0023], ["Ag", "1a", 0.9506, 0.9999, 0.5569], ["Nb", "1a", 0.4399, 0.4335, 0.6654], ["Nb", "1a", 0.4416, 0.4278, 0.9576], ["Nb", "1a", 0.4465, 0.5634, 0.1658], ["Nb", "1a", 0.4469, 0.5677, 0.4555], ["P", "1a", 0.2319, 0.8896, 0.3352], ["P", "1a", 0.6544, 0.1087, 0.7818], ["S", "1a", -0.0105, 0.0448, 0.3637], ["S", "1a", 0.1574, 0.5847, 0.6103], ["S", "1a", 0.1612, 0.5798, 0.0838], ["S", "1a", 0.182, 0.6035, 0.3442], ["S", "1a", 0.1855, 0.3885, 0.844], ["S", "1a", 0.2195, 0.3183, 0.13], ["S", "1a", 0.2228, 0.3235, 0.552], ["S", "1a", 0.314, 0.6442, 0.8291], ["S", "1a", 0.3939, 0.9208, 0.1816], ["S", "1a", 0.3978, 0.924, 0.4437], ["S", "1a", 0.4849, 0.0759, 0.6758], ["S", "1a", 0.501, 0.0705, 0.9369], ["S", "1a", 0.5749, 0.3533, 0.2957], ["S", "1a", 0.6634, 0.6785, 0.5694], ["S", "1a", 0.67, 0.6679, 0.9933], ["S", "1a", 0.7012, 0.6104, 0.277], ["S", "1a", 0.7052, 0.3935, 0.777], ["S", "1a", 0.7253, 0.4067, 0.0411], ["S", "1a", 0.7295, 0.4171, 0.5115], ["S", "1a", 0.8974, 0.9524, 0.7507]], "relaxed_in": "r²SCAN+rVV10", "starting_structure": "a calculated one from the Materials Project"}, "ground_state": {"method": "r²SCAN+rVV10", "program": "dft", "energy_above_hull_meV_per_atom": 0, "magnetic_order": "none"}, "notes_on_the_results": {"notes": ["By Löwdin's projections, Nb1's d orbitals hold 4.05 electrons, and dxy + dx²−y² − (dxz + dyz)/2 − dz² is +0.33, with z along the axis of Vzz; Nb2's d orbitals hold 4.06 electrons, and dxy + dx²−y² − (dxz + dyz)/2 − dz² is +0.31, with z along the axis of Vzz; Nb3's d orbitals hold 4.05 electrons, and dxy + dx²−y² − (dxz + dyz)/2 − dz² is −0.25, with z along the axis of Vzz. These counts move charge from anions to cations, so they compare only between sites with like neighbours, and to about 0.03 electron. A positive imbalance makes Vzz more positive, but uneven p orbitals, which aren't counted, often outweigh it.", "Where the asymmetry is near 1, Vzz's sign and axis say little."]}, "run_times": {"this_property": ["r²SCAN+rVV10 single point with electric field gradients (28 atoms, 72 k-points): 57 s on 16 vCPUs (Intel Xeon).", "r²SCAN+rVV10 single point (28 atoms, 72 k-points): 87 s on 16 vCPUs (Intel Xeon).", "Together these used 38 vCPU-minutes."]}}